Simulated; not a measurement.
{"formula": "Ca2YSe3", "space_group": "P-3m1", "property": "electric field gradients and quadrupole couplings", "method": {"name": "r²SCAN+rVV10", "program": "dft", "known_error": "In our tests on 74 crystals, 83 quadrupole couplings of various elements lay typically 10% from the measured ones, and within 25% four times in five, though small ones can be far off."}, "notes": ["The gradients are for atoms at rest. Vzz is the tensor's principal value of largest size. A coupling is the size of eQVzz/h, for the isotope's tabulated quadrupole moment Q (Stone, IAEA, INDC(NDS)-0833, 2021). A site's number counts its element's sites in the structure's order."], "caution": "Some of these results are doubtful; see the notes after them.", "structure": {"cell": {"a": 4.108, "c": 10.186}, "sites": [["Ca", "2d", "1/3", "2/3", 0.3328], ["Y", "1a", 0, 0, 0], ["Se", "1b", 0, 0, 0.5], ["Se", "2d", "1/3", "2/3", 0.8367]], "relaxed_in": "r²SCAN+rVV10", "starting_structure": "a calculated one from the Open Quantum Materials Database"}, "values": {"sites": {"Ca": {"Vzz_1e21_V_per_m2": -0.09, "asymmetry": 0.0, "Vzz_axis": "along c", "isotope": "43Ca", "quadrupole_coupling_size_MHz": 0.092, "highest_NQR_line_MHz": 0.02}, "Y": {"Vzz_1e21_V_per_m2": -0.26, "asymmetry": 0.0}, "Se1": {"Vzz_1e21_V_per_m2": 1.6, "asymmetry": 0.0}, "Se2": {"Vzz_1e21_V_per_m2": -0.56, "asymmetry": 0.0}}}, "ground_state": {"method": "r²SCAN+rVV10", "program": "dft", "energy_above_hull_meV_per_atom": 10, "magnetic_order": "none"}, "notes_on_the_results": {"notes": ["At Y, Se1 and Se2, a coarser mesh of k-points may change the gradient by up to a quarter, or by 0.04 × 10²¹ V/m² where it is small."]}, "run_times": {"this_property": ["r²SCAN+rVV10 single point with electric field gradients, 2 runs (6 atoms): 10 s (1,701 k-points) and 18 s (3,087 k-points) on 16 vCPUs (AMD EPYC)."]}}